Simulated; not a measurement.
{"formula": "YNi2Si", "space_group": "Pnma", "property": "Bader charges", "method": {"name": "r²SCAN, with Bader's analysis of the density", "program": "our DFT code", "known_error": "In our tests on over 100 crystals, our DFT code's and VASP's mean charges of an element differed by 0.01 e in the median, and by about 0.3 e at most, in perchlorates, where our DFT code's match a calculation with all the electrons."}, "notes": ["A Bader charge is not an oxidation state: in a salt it's usually smaller, and in an alloy it also counts how the atoms share the space.", "Our own script averages the atoms' charges, and gives any maximum of the density on a bond between two like atoms of a non-metal or metalloid to those atoms.", "Electrons between the atoms, as in an electride, count as an atom's unless the density has a maximum there."], "caution": "The crystal's structure or ground state is in some doubt; see the notes after the results.", "values": {"mean_charges_e": {"Y": 1.65, "Ni": -0.67, "Si": -0.31}, "mean_basin_volumes_Å3": {"Y": 14.3, "Ni": 15.2, "Si": 15.5}}, "structure": {"cell": {"a": 7.042, "b": 6.312, "c": 5.413}, "sites": [["Y", "4c", 0.0319, 0.25, 0.1514], ["Ni", "8d", 0.1687, 0.058, 0.5894], ["Si", "4c", 0.3747, 0.25, 0.8484]], "relaxed_in": "r²SCAN", "starting_structure": "a calculated one from the Materials Cloud three-dimensional crystals database, as copied in the data set Massive Atomic Diversity"}, "ground_state": {"method": "r²SCAN", "program": "our DFT code", "energy_above_hull_meV_per_atom": 1, "magnetic_order": "none"}, "notes_on_the_results": {"notes": ["The remaining notes are on the crystal's structure and ground state.", "Learned potentials relaxed some other structures of this formula and put them higher, and DFT didn't calculate them, so one may still be lower."]}, "run_times": {"this_property": ["Our DFT code, r²SCAN single point with Bader charges (16 atoms, 384 k-points): 22 s on 16 vCPUs (AMD EPYC)."]}}